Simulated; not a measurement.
{"material": "amorphous SiO₂/largely crystalline HfO₂ with an oxide layer of 75% Li and 25% W", "family": "dipole layers between amorphous silica and largely crystalline hafnia", "design": {"dopant": "Li", "codopant": "W", "share": 25}, "added_cations_1e14_per_cm2": {"Li": 5.44, "W": 1.81}, "method": "Learned potentials made this structure. NEP89 quenched the two films, and PET-MAD relaxed them, and then, with every mass set to 25 u, melted the middle of the stack at 5000 K, held it at 3200 K for 4.5 ps, cooled it to 1400 K in 9 ps and then to 100 K, and relaxed it. r²SCAN at 500 eV (PAW, Γ point, dipole correction) then relaxed it for up to 12 steps, towards 0.12 eV/Å. Atoms tagged 0 stayed where the potentials put them, and those tagged 2 moved as one body. The undoped stacks' and crystalline oxides' values were calculated beforehand in the DFT code, with the same PAW files. A threshold shift is the vacuum step of a blank, which is the same stack with a layer of HfO₂, less this stack's.", "check_against_measurements": "This method missed its check: for six elements, differences between mean shifts were 0.32 V off, where 0.25 was allowed and predicting no change gives 0.44. That supports a large change's direction, and not its size. The other quantities are unchecked. No measured shift was compared for Li. No measured shift was compared for W.", "limits": "There is no silicon channel, gate metal or fixed charge, and the layer was put at the interface by hand. The potentials have no explicit long-range electrostatics. PET-MAD's energies favour large dipoles more than r²SCAN's do, so it probably exaggerates differences between layers. The slab's free faces can set its gap. The melt's height is fixed by an assumed volume for each oxide, which the added thickness mostly repeats.", "note": "This is one small glass. Its step scatters from glass to glass by 0.6 to 1.2 V, depending on the layer, so only the mean of many is a prediction. A state's shares are as the DFT code divides it among the atoms, and another division would give other shares.", "zero_of_the_shifts": "The blank only adds HfO₂ to HfO₂, which should shift nothing, yet its vacuum step lies 0.26 ± 0.05 V from that of the stack with no layer, for an unknown cause. So the zero of these shifts is unsure by about that much, and those from the blank were mostly more negative than the measured ones.", "threshold_shift_of_all_cells_V": {"mean": -0.741, "standard_error": 0.079, "cells": 127, "mean_from_the_stack_with_no_layer": -0.474}, "r2SCAN": {"vacuum_step_hafnia_less_silica_eV": -1.08, "slab_gap_eV": 3.44, "highest_filled_state_shares": {"Si": 0.0, "O": 0.95, "Hf": 0.05, "Li": 0.0, "W": 0.0}, "lowest_empty_state_shares": {"Si": 0.03, "O": 0.38, "Hf": 0.04, "Li": 0.0, "W": 0.55}, "threshold_shift_V": -1.003, "largest_force_left_eV_per_angstrom": 0.091, "dopants": {"Li": {"effective_coordination_number": 3.23, "oxygen_bond_angstrom": 1.97, "share_of_its_oxygens_on_Si": 0.48, "share_of_its_oxygens_on_Hf": 0.86}, "W": {"effective_coordination_number": 4.49, "oxygen_bond_angstrom": 1.843, "share_of_its_oxygens_on_Si": 0.5, "share_of_its_oxygens_on_Hf": 0.2}}, "Si_O_Si_bridges": 37, "oxygens_on_one_Si": 22, "O_O_bonds": 0}, "structure_from_the_learned_potentials": {"cell_angstrom": [10.5, 10.5, 28.0], "elements": "Si Si Si O O Si O Si O O O O O Si O Si O Si O O O Si O O Si O O O O O Si Si Si O Si Si O Si O O O O Si O Si O O O O O Si Si O O O Si Si O O O Si O O Si O O O O O O O O Hf O O O Hf O O O O O O O O O O O Hf Hf O O O O Hf O Hf Hf Hf Hf Hf O O O O Hf O Hf O Hf Hf O O O O Hf O O Hf O Hf Hf Hf O O Hf Hf O Hf Hf O O O O Hf O O O O O O O O O Li O O O W Li O O O Li Li W Li O O O Li", "tags": "10000010011110101010001000001111110011000001101000111111111011110110100012221221221222211111122111212121121212221121112221122111221221211122122111111111111111111", "positions_angstrom": [[5.574, 3.884, 15.291], [4.351, 6.326, 8.754], [2.448, 8.462, 7.905], [2.838, 4.144, 6.065], [7.627, 9.33, 5.208], [5.653, 1.527, 7.655], [5.131, 0.77, 8.967], [7.677, 0.293, 5.902], [6.146, 0.677, 6.335], [8.942, 5.56, 12.152], [1.418, 7.34, 14.561], [2.819, 5.167, 12.662], [6.432, 5.36, 12.938], [7.079, 5.138, 6.008], [5.406, 9.642, 13.312], [1.261, 4.443, 6.315], [2.007, 4.219, 10.41], [0.442, 7.311, 6.256], [4.462, 9.476, 10.791], [1.574, 8.473, 6.522], [0.241, 3.421, 5.514], [9.214, 2.897, 5.83], [7.239, 4.02, 10.763], [8.537, 1.519, 5.171], [8.112, 7.9, 5.838], [5.745, 7.101, 8.596], [7.882, 7.853, 7.459], [10.353, 6.924, 7.707], [9.789, 4.133, 10.032], [8.773, 0.081, 11.894], [0.042, 7.634, 9.194], [9.586, 10.202, 10.528], [8.538, 4.99, 10.67], [0.487, 6.304, 10.022], [7.291, 6.694, 8.448], [4.309, 4.074, 6.744], [3.867, 6.135, 10.296], [0.428, 6.31, 15.324], [3.362, 9.729, 8.253], [4.557, 2.524, 7.056], [8.149, 4.062, 5.446], [8.451, 0.153, 7.32], [8.473, 1.536, 8.188], [9.439, 8.703, 9.806], [3.909, 10.466, 9.598], [7.405, 5.312, 7.599], [1.406, 8.486, 9.12], [3.285, 7.091, 7.82], [7.002, 2.208, 8.258], [9.685, 7.836, 5.403], [4.097, 9.281, 12.382], [0.75, 3.452, 15.603], [8.105, 6.329, 9.798], [5.458, 3.019, 13.926], [8.71, 1.177, 15.131], [9.482, 10.326, 15.546], [1.792, 0.578, 11.542], [9.188, 0.961, 9.546], [0.644, 10.096, 10.988], [4.376, 4.826, 8.178], [3.372, 4.834, 11.16], [0.975, 1.767, 12.227], [4.606, 3.805, 11.38], [0.724, 4.753, 9.52], [0.984, 4.418, 7.935], [2.806, 0.926, 10.312], [2.725, 10.206, 12.638], [9.368, 2.627, 7.428], [0.162, 3.041, 14.186], [7.318, 6.586, 5.273], [1.026, 5.926, 5.677], [5.529, 4.662, 5.818], [1.103, 10.278, 18.686], [3.752, 6.505, 21.006], [6.239, 1.259, 22.765], [3.752, 10.005, 21.008], [6.305, 2.839, 18.634], [6.281, 6.506, 20.809], [1.034, 6.501, 20.83], [7.121, 4.32, 15.475], [6.238, 4.756, 22.763], [3.44, 1.251, 22.826], [5.692, 9.541, 16.748], [8.679, 8.253, 22.829], [0.994, 4.752, 22.786], [6.239, 8.262, 22.759], [9.008, 2.998, 21.014], [10.113, 3.716, 16.77], [6.307, 10.175, 18.679], [4.094, 8.237, 17.379], [7.872, 8.999, 18.828], [10.332, 4.778, 19.183], [2.689, 6.727, 17.534], [6.281, 10.012, 20.805], [2.291, 6.502, 22.409], [7.595, 7.937, 12.881], [1.112, 6.247, 18.722], [8.443, 4.952, 16.805], [10.126, 1.25, 21.309], [6.224, 8.722, 14.979], [7.532, 10.003, 22.393], [2.619, 9.633, 17.541], [1.036, 10.003, 20.828], [4.846, 4.329, 19.153], [2.246, 4.445, 18.502], [2.29, 3.001, 22.409], [7.314, 1.257, 18.093], [10.123, 4.75, 21.311], [10.289, 10.06, 16.973], [7.532, 6.503, 22.396], [2.29, 10.002, 22.41], [9.008, 10.001, 21.012], [0.166, 8.216, 19.032], [1.414, 4.978, 15.316], [6.283, 3.001, 20.806], [3.266, 6.476, 14.146], [5.147, 3.252, 16.782], [7.728, 4.125, 18.351], [7.531, 2.999, 22.395], [3.439, 8.252, 22.825], [4.87, 4.755, 21.29], [4.013, 5.044, 17.49], [9.106, 8.295, 17.585], [1.036, 2.996, 20.827], [3.754, 3.004, 21.01], [0.748, 2.945, 18.524], [9.58, 1.494, 13.314], [4.958, 1.288, 19.197], [4.869, 8.256, 21.287], [4.871, 1.255, 21.289], [5.233, 6.507, 17.582], [0.995, 8.254, 22.786], [8.678, 4.749, 22.827], [8.045, 6.674, 17.609], [10.124, 8.253, 21.311], [2.187, 1.487, 18.731], [10.233, 1.287, 19.164], [10.478, 10.254, 14.259], [0.995, 1.254, 22.786], [8.681, 1.249, 22.828], [8.361, 9.102, 15.721], [9.009, 6.502, 21.017], [3.438, 4.754, 22.824], [4.93, 8.585, 19.158], [1.375, 9.161, 13.811], [0.063, 6.643, 16.889], [7.965, 2.719, 12.876], [4.371, 5.051, 15.281], [7.79, 6.326, 13.517], [1.301, 3.595, 12.631], [6.941, 6.888, 15.1], [1.725, 2.524, 16.463], [3.654, 7.775, 12.727], [2.967, 1.125, 17.029], [6.605, 6.714, 18.889], [6.284, 3.114, 12.166], [3.495, 2.687, 19.23], [9.432, 5.996, 14.745], [4.367, 7.872, 15.282], [6.001, 1.516, 11.605], [6.844, 10.325, 12.014]]}, "structure_after_r2SCAN": {"cell_angstrom": [10.5, 10.5, 28.0], "elements": "Si Si Si O O Si O Si O O O O O Si O Si O Si O O O Si O O Si O O O O O Si Si Si O Si Si O Si O O O O Si O Si O O O O O Si Si O O O Si Si O O O Si O O Si O O O O O O O O Hf O O O Hf O O O O O O O O O O O Hf Hf O O O O Hf O Hf Hf Hf Hf Hf O O O O Hf O Hf O Hf Hf O O O O Hf O O Hf O Hf Hf Hf O O Hf Hf O Hf Hf O O O O Hf O O O O O O O O O Li O O O W Li O O O Li Li W Li O O O Li", "tags": "10000010011110101010001000001111110011000001101000111111111011110110100012221221221222211111122111212121121212221121112221122111221221211122122111111111111111111", "positions_angstrom": [[5.3, 4.114, 15.112], [4.351, 6.326, 8.754], [2.448, 8.462, 7.905], [2.838, 4.144, 6.065], [7.627, 9.33, 5.208], [5.653, 1.527, 7.655], [5.088, 0.815, 8.966], [7.677, 0.293, 5.902], [6.146, 0.677, 6.335], [8.829, 5.427, 12.1], [1.08, 7.583, 14.337], [2.677, 5.28, 12.578], [6.234, 5.43, 12.628], [7.079, 5.138, 6.008], [5.256, 9.742, 13.206], [1.261, 4.443, 6.315], [1.909, 4.23, 10.393], [0.442, 7.311, 6.256], [4.36, 9.573, 10.751], [1.574, 8.473, 6.522], [0.241, 3.421, 5.514], [9.214, 2.897, 5.83], [7.105, 4.001, 10.6], [8.537, 1.519, 5.171], [8.112, 7.9, 5.838], [5.745, 7.101, 8.596], [7.882, 7.853, 7.459], [10.353, 6.924, 7.707], [9.707, 4.117, 9.955], [8.636, 0.142, 11.808], [0.028, 7.64, 9.193], [9.53, 10.206, 10.522], [8.435, 4.937, 10.602], [0.431, 6.304, 10.023], [7.291, 6.694, 8.448], [4.309, 4.074, 6.744], [3.8, 6.183, 10.269], [0.11, 6.569, 15.138], [3.362, 9.729, 8.253], [4.557, 2.524, 7.056], [8.149, 4.062, 5.446], [8.451, 0.153, 7.32], [8.473, 1.536, 8.188], [9.423, 8.716, 9.783], [3.828, 10.545, 9.56], [7.405, 5.312, 7.599], [1.401, 8.482, 9.123], [3.285, 7.091, 7.82], [7.002, 2.208, 8.258], [9.685, 7.836, 5.403], [3.922, 9.41, 12.312], [0.523, 3.706, 15.416], [8.102, 6.333, 9.783], [5.255, 3.17, 13.795], [8.497, 1.46, 14.987], [9.158, 10.56, 15.404], [1.676, 0.694, 11.456], [9.239, 0.973, 9.514], [0.565, 10.071, 11.083], [4.376, 4.826, 8.178], [3.258, 4.893, 11.11], [0.803, 1.89, 12.043], [4.442, 3.812, 11.263], [0.644, 4.759, 9.493], [0.984, 4.418, 7.935], [2.651, 0.981, 10.179], [2.638, 10.426, 12.582], [9.368, 2.627, 7.428], [0.016, 3.231, 13.987], [7.318, 6.586, 5.273], [1.026, 5.926, 5.677], [5.529, 4.662, 5.818], [0.705, 10.564, 18.517], [3.333, 6.798, 20.803], [5.821, 1.552, 22.562], [3.334, 10.298, 20.805], [5.96, 3.103, 18.445], [5.863, 6.799, 20.605], [0.616, 6.794, 20.626], [6.825, 4.636, 15.258], [5.82, 5.05, 22.56], [3.021, 1.545, 22.623], [5.253, 9.836, 16.623], [8.26, 8.546, 22.626], [0.575, 5.045, 22.582], [5.82, 8.555, 22.555], [8.59, 3.292, 20.811], [9.84, 3.966, 16.533], [5.901, 10.451, 18.508], [3.667, 8.516, 17.216], [7.401, 9.156, 18.639], [9.938, 5.071, 18.956], [2.325, 6.978, 17.348], [5.862, 10.305, 20.601], [1.872, 6.796, 22.206], [7.545, 7.877, 12.289], [0.746, 6.512, 18.54], [8.153, 5.193, 16.608], [9.708, 1.543, 21.106], [5.864, 8.938, 14.938], [7.113, 10.297, 22.19], [2.214, 9.91, 17.379], [0.617, 10.297, 20.625], [4.479, 4.599, 18.948], [1.886, 4.728, 18.343], [1.872, 3.294, 22.205], [6.965, 1.494, 17.958], [9.705, 5.043, 21.108], [9.911, 10.297, 16.841], [7.113, 6.796, 22.192], [1.872, 10.296, 22.206], [8.59, 10.294, 20.809], [-0.248, 8.484, 18.864], [1.139, 5.259, 15.144], [5.865, 3.295, 20.603], [2.933, 6.673, 14.02], [4.877, 3.506, 16.601], [7.405, 4.348, 18.12], [7.113, 3.293, 22.192], [3.02, 8.546, 22.622], [4.452, 5.048, 21.086], [3.679, 5.317, 17.294], [8.715, 8.546, 17.426], [0.617, 3.29, 20.624], [3.336, 3.297, 20.807], [0.4, 3.23, 18.332], [9.409, 1.671, 13.175], [4.564, 1.574, 18.983], [4.45, 8.55, 21.084], [4.453, 1.548, 21.086], [4.87, 6.796, 17.377], [0.576, 8.547, 22.583], [8.259, 5.043, 22.624], [7.666, 6.925, 17.32], [9.706, 8.546, 21.108], [1.807, 1.753, 18.576], [9.846, 1.592, 18.95], [10.188, 10.413, 14.152], [0.577, 1.547, 22.583], [8.263, 1.542, 22.624], [7.978, 9.389, 15.571], [8.59, 6.795, 20.814], [3.019, 5.047, 22.621], [4.491, 8.85, 18.987], [0.947, 9.288, 13.436], [-0.271, 6.917, 16.696], [7.791, 2.832, 12.773], [4.09, 5.268, 15.092], [7.571, 6.428, 13.213], [1.155, 3.72, 12.448], [6.64, 7.18, 14.669], [1.503, 2.818, 16.303], [3.395, 7.924, 12.586], [2.65, 1.363, 16.904], [6.248, 7.13, 18.679], [6.116, 3.174, 12.046], [3.117, 3.0, 19.016], [9.133, 6.22, 14.565], [3.996, 8.102, 15.141], [5.85, 1.55, 11.543], [6.718, 10.292, 11.841]]}, "run_times": ["melt and quench of 2 cells with the learned potential PET-MAD, 64 runs (161 atoms): 2,930 to 5,419 s each on 4 vCPUs (AMD EPYC, Intel Xeon).", "r²SCAN relaxation, 127 runs (161 atoms): 95 to 744 s each on 16 vCPUs (AMD EPYC, Intel Xeon).", "HSE06 single point, 4 runs (161 atoms): 447 to 603 s each on 16 vCPUs (AMD EPYC, Intel Xeon)."]}